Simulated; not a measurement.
{"formula": "YPd14Sb", "space_group": "P4/mmm", "property": "electric field gradients and quadrupole couplings", "method": {"name": "r²SCAN", "program": "our DFT code", "known_error": "In our tests on 74 crystals, 83 quadrupole couplings of various elements lay typically 10% from the measured ones, and within 25% four times in five, though small ones can be far off."}, "notes": ["The gradients are for atoms at rest. Vzz is the tensor's principal value of largest size. A coupling is the size of eQVzz/h, for the isotope's tabulated quadrupole moment Q (Stone, IAEA, INDC(NDS)-0833, 2021). A site's number counts its element's sites in the structure's order.", "Spin–orbit coupling is left out, which can move the gradients at and beside Sb. In our tests it moved some heavy elements' by next to nothing, and Bi's in Bi₂Se₃ by over half."], "caution": "Some of these results are doubtful; see the notes after them.", "values": {"sites": {"Y": {"Vzz_1e21_V_per_m2": -1.74, "asymmetry": 0.0}, "Pd1": {"Vzz_1e21_V_per_m2": -2.76, "asymmetry": 0.0, "isotope": "105Pd", "quadrupole_coupling_size_MHz": 44.0, "highest_NQR_line_MHz": 13.2}, "Pd2": {"Vzz_1e21_V_per_m2": -4.97, "asymmetry": 0.0, "isotope": "105Pd", "quadrupole_coupling_size_MHz": 79.3, "highest_NQR_line_MHz": 23.8}, "Pd3": {"Vzz_1e21_V_per_m2": null}, "Pd4": {"Vzz_1e21_V_per_m2": -8.74, "asymmetry": 0.85, "isotope": "105Pd", "quadrupole_coupling_size_MHz": 139, "highest_NQR_line_MHz": 37.8}, "Pd5": {"Vzz_1e21_V_per_m2": -3.44, "asymmetry": 0.72, "isotope": "105Pd", "quadrupole_coupling_size_MHz": 54.9, "highest_NQR_line_MHz": 15.2}, "Sb": {"Vzz_1e21_V_per_m2": -2.91, "asymmetry": 0.0, "Vzz_axis": "along c", "isotope": "121Sb", "quadrupole_coupling_size_MHz": 38.1, "highest_NQR_line_MHz": 11.4}}}, "structure": {"cell": {"a": 5.651, "c": 7.898}, "sites": [["Y", "1a", 0, 0, 0], ["Pd", "1b", 0, 0, 0.5], ["Pd", "1d", 0.5, 0.5, 0.5], ["Pd", "2e", 0, 0.5, 0.5], ["Pd", "2f", 0, 0.5, 0], ["Pd", "8r", 0.2524, 0.2524, 0.2547], ["Sb", "1c", 0.5, 0.5, 0]], "relaxed_in": "r²SCAN", "starting_structure": "a calculated one from the Alexandria database"}, "ground_state": {"method": "r²SCAN", "program": "our DFT code", "energy_above_hull_meV_per_atom": 27, "magnetic_order": "none"}, "notes_on_the_results": {"notes": ["In 10²¹ V/m², Vzz comes out as −0.17 (asymmetry 0.66) at Pd3. That isn't given as a value, since it changes much with the k-points.", "By Löwdin's projections, Sb's p orbital along the axis of Vzz holds 1.06 electrons, and the two across it 1.04 each on average. These counts move charge from anions to cations, so they compare only between sites with like neighbours, and to about 0.03 electron. In our tests an imbalance of under 0.2 electron followed the gradient poorly.", "The gradient at Pd1, Pd2, Pd4 and Pd5 is what is left of large parts that cancel. In our repeats of gradients over 0.3 × 10²¹ V/m² that passed our other checks, our DFT code's and VASP's sizes differed by over a quarter at 3 of 36 sites of Pd and 12 of 55 of Pt.", "At Y, Pd1, Pd2, Pd4 and Pd5, a coarser mesh of k-points may change the gradient by up to a quarter, or by 0.04 × 10²¹ V/m² where it is small.", "Where the asymmetry is near 1, Vzz's sign and axis say little."]}, "run_times": {"this_property": ["Our DFT code, r²SCAN single point with electric field gradients (16 atoms, 720 k-points): 24 s on 16 vCPUs (Intel Xeon).", "Our DFT code, r²SCAN single point with electric field gradients (16 atoms, 392 k-points): 93 s on 4 vCPUs (Intel Xeon).", "Our DFT code, r²SCAN single point (16 atoms, 864 k-points): 58 s on 16 vCPUs (Intel Xeon).", "Together these used 28 vCPU-minutes."]}}